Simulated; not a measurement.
{"formula": "SrGd2O4", "space_group": "Fd-3m", "property": "shifts of the vibrations at Γ with pressure", "method": {"name": "harmonic modes at Γ, from force constants by displacements in r²SCAN, in cells with 2% less and more volume, with the shape and atoms relaxed, in the same magnetic order", "program": "The DFT code, with our own scripts for the modes and their slopes", "known_error": "We haven't tested a magnet's slopes against measurement, but in 14 insulators without moments, half of 62 measured slopes, all under 10 cm⁻¹ per GPa, were met within 0.4."}, "notes": ["A Grüneisen parameter is −d ln ν/d ln V, and a slope is that times the frequency over the bulk modulus, both at zero pressure and 0 K.", "In our tests, two codes' Grüneisen parameters differed by up to 0.15 for lines above 170 cm⁻¹, and mostly by up to 0.4 for those from 90 to 150, and none under 90 was compared. For a line near 90 cm⁻¹ that pressure softens fast, they were −5.9 and −4.4.", "Polar modes are taken at their transverse frequencies.", "The magnetic order lowers the symmetry, and so splits some lines. Their means are given.", "The remaining notes are on the crystal's structure and ground state.", "The gap in r²SCAN is typically 20 to 30% too narrow, by our tests.", "r²SCAN can choose the wrong magnetic order, or give one to a crystal that really has none."], "structure": {"origin_choice": 2, "cell": {"a": 9.913}, "sites": [["Sr", "8a", 0.125, 0.125, 0.125], ["Gd", "16d", 0.5, 0.5, 0.5], ["O", "32e", 0.2661, 0.2661, 0.2661]], "relaxed_in": "r²SCAN", "starting_structure": "a guess, made by putting other elements into a known structure and scaling its cell"}, "values": {"highest_mode_slope_cm-1_per_GPa": 5.9, "highest_mode_gruneisen_parameter": 1.21, "least_gruneisen_parameter_of_modes_from_50_cm-1": -1.3, "modes": [{"frequency_cm-1": 73, "symmetry": "T2u", "allowed_in": "neither Raman nor infrared", "gruneisen_parameter": -1.3, "slope_cm-1_per_GPa": -0.8, "kinetic_energy_and_motion": "Gd 96%"}, {"frequency_cm-1": 119, "symmetry": "T1u", "allowed_in": "infrared", "gruneisen_parameter": 0.5, "slope_cm-1_per_GPa": 0.5, "kinetic_energy_and_motion": "Sr 51%, Gd 45%"}, {"frequency_cm-1": 136, "symmetry": "Eu", "allowed_in": "neither Raman nor infrared", "gruneisen_parameter": 1.6, "slope_cm-1_per_GPa": 1.9, "kinetic_energy_and_motion": "Gd 100%"}, {"frequency_cm-1": 140, "symmetry": "T2g", "allowed_in": "Raman", "gruneisen_parameter": 1.1, "slope_cm-1_per_GPa": 1.4, "kinetic_energy_and_motion": "Sr 95%"}, {"frequency_cm-1": 198, "symmetry": "T1u", "allowed_in": "infrared", "gruneisen_parameter": 1.79, "slope_cm-1_per_GPa": 3.2, "kinetic_energy_and_motion": "Gd 64%, Sr 27%"}, {"frequency_cm-1": 243, "symmetry": "T1u", "allowed_in": "infrared", "gruneisen_parameter": 1.5, "slope_cm-1_per_GPa": 3.3, "kinetic_energy_and_motion": "O 80%, Gd 19%; stretches Gd–O"}, {"frequency_cm-1": 248, "symmetry": "A2u", "allowed_in": "neither Raman nor infrared", "gruneisen_parameter": 1.09, "slope_cm-1_per_GPa": 2.4, "kinetic_energy_and_motion": "Gd 100%"}, {"frequency_cm-1": 263, "symmetry": "T2u", "allowed_in": "neither Raman nor infrared", "gruneisen_parameter": 1.94, "slope_cm-1_per_GPa": 4.6, "kinetic_energy_and_motion": "O 96%; stretches Gd–O"}, {"frequency_cm-1": 316, "symmetry": "T1g", "allowed_in": "neither Raman nor infrared", "gruneisen_parameter": 1.58, "slope_cm-1_per_GPa": 4.5, "kinetic_energy_and_motion": "O 100%; stretches Gd–O"}, {"frequency_cm-1": 335, "symmetry": "Eg", "allowed_in": "Raman", "gruneisen_parameter": 1.29, "slope_cm-1_per_GPa": 3.9, "kinetic_energy_and_motion": "O 100%; stretches Gd–O"}, {"frequency_cm-1": 359, "symmetry": "Eu", "allowed_in": "neither Raman nor infrared", "gruneisen_parameter": 0.92, "slope_cm-1_per_GPa": 3.0, "kinetic_energy_and_motion": "O 100%; stretches Gd–O"}, {"frequency_cm-1": 382, "symmetry": "T1u", "allowed_in": "infrared", "gruneisen_parameter": 1.94, "slope_cm-1_per_GPa": 6.7, "kinetic_energy_and_motion": "O 92%; stretches Sr–O and Gd–O"}, {"frequency_cm-1": 385, "symmetry": "T2g", "allowed_in": "Raman", "gruneisen_parameter": 2.02, "slope_cm-1_per_GPa": 7.0, "kinetic_energy_and_motion": "O 95%; stretches Sr–O and Gd–O"}, {"frequency_cm-1": 472, "symmetry": "A2u", "allowed_in": "neither Raman nor infrared", "gruneisen_parameter": 1.37, "slope_cm-1_per_GPa": 5.8, "kinetic_energy_and_motion": "O 100%; stretches Sr–O and Gd–O"}, {"frequency_cm-1": 495, "symmetry": "T2g", "allowed_in": "Raman", "gruneisen_parameter": 0.91, "slope_cm-1_per_GPa": 4.0, "kinetic_energy_and_motion": "O 100%; stretches Gd–O"}, {"frequency_cm-1": 544, "symmetry": "A1g", "allowed_in": "Raman", "gruneisen_parameter": 1.21, "slope_cm-1_per_GPa": 5.9, "kinetic_energy_and_motion": "O 100%; stretches Sr–O and Gd–O"}], "bulk_modulus_GPa": 111}, "ground_state": {"method": "r²SCAN", "program": "dft", "energy_above_hull_meV_per_atom": 26, "magnetic_order": "antiferromagnetic"}, "notes_on_the_results": {"notes": ["A separate calculation of its harmonic spectrum, by frozen waves, found no imaginary mode at its own wavevectors.", "The remaining notes are on the crystal's structure and ground state.", "The crystal lies 26 meV per atom above another structure of this formula, a measured one (COD 1532402) in space group Pnma."]}, "run_times": {"this_property": ["r²SCAN relaxation in a fixed cell, 5 runs (14 atoms, 6×6×6 k-mesh, spin-polarised): from 17 s (1 step) to 32 s (3 steps) on 16 vCPUs (AMD EPYC), summing to 2.1 min.", "r²SCAN finite-difference Γ-point phonons with their ground state, 3 runs (14 atoms, 75 k-points, spin-polarised): 2.8 to 5.0 min each on 16 vCPUs, summing to 10 min.", "Together these used 3.4 vCPU-hours."]}}